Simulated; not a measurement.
{"formula": "Ba4Tc3O10", "space_group": "I4/mmm", "property": "orbital make-up of the electronic states", "method": {"name": "r²SCAN, with Löwdin's projections of the states", "program": "our DFT code", "known_error": "In our tests on 61 crystals, our DFT code and VASP agreed within 0.05 eV on a centre and 1 point on a share nine times in ten, but another choice of orbitals often changes a share by 10 to 60% of itself, and typically moves a centre by 0.1 eV, or by 0.3 for an early metal's d and 0.7 for a metal's p."}, "notes": ["Our DFT code projects the states on free atoms' orbitals, made orthogonal by Löwdin's method, and our own script averages over energy, so counts and shares are approximate.", "A shell's centre is the mean energy of the middle 80% of its filled states, over all its element's atoms, and its marks are the means around their 10% and 90% points. Its count includes its share of the bonds, so a formally empty shell has one too.", "What a shell has below the lowest energy that is counted, as in the 2s bands of N, O and F, is left out, so its count can be short.", "Energies are from the valence-band top, and states are counted down to −12 eV, or −17 for Ba 5p. A shell may have gaps between its marks, so its centre is a mean and needn't be a level. Weight in a distant band can pull a mark far out, and the centre too.", "The shares of the highest filled and the lowest empty state are means over any states that are degenerate with them. Those within 0.3 eV can differ, since a flatter band nearby can outweigh that state.", "The rest of the states lies in shells that aren't named, such as most elements' outer s, or in no orbital, as between the atoms. Most metals' empty p shells aren't projected on, so their neighbours' counts and shares take in part of that weight.", "The empty d shell of Ba is projected on for the shares, and not for the counts.", "The d shell of Ba is wide enough to take in part of the neighbours' states, so its weight in the filled states can be too high.", "These states are calculated without spin–orbit coupling, which would split Ba 5p.", "The remaining notes are on the crystal's structure and ground state.", "r²SCAN can choose the wrong magnetic order, or give one to a crystal that really has none."], "caution": "The crystal's structure or ground state is in some doubt; see the notes after the results.", "values": {"filled_shells": {"Ba 5p": {"electrons_per_atom": 5.9, "centre_eV": -12.04, "lower_mark_eV": -12.5, "upper_mark_eV": -10.5}, "Tc 4d": {"electrons_per_atom": 4.8, "centre_eV": -3.68, "lower_mark_eV": -6.6, "upper_mark_eV": -0.4}, "O 2p": {"electrons_per_atom": 5.1, "centre_eV": -3.77, "lower_mark_eV": -6.2, "upper_mark_eV": -1.8}}, "shares_within_0.3_eV_of_the_valence_band_top_percent": {"Tc 4d": 53, "O 2p": 43, "Ba 5d": 2, "the rest": 1}, "shares_within_0.3_eV_of_the_conduction_band_bottom_percent": {"Tc 4d": 74, "O 2p": 17, "Ba 5d": 6, "the rest": 3}, "shares_of_the_highest_filled_state_percent": {"Tc 4d": 53, "O 2p": 44, "Ba 5d": 2, "the rest": 1}, "shares_of_the_lowest_empty_state_percent": {"Tc 4d": 85, "O 2p": 1, "the rest": 14}}, "structure": {"cell": {"a": 4.032, "c": 29.551}, "sites": [["Ba", "4e", 0, 0, 0.2977], ["Ba", "4e", 0, 0, 0.4321], ["Tc", "2a", 0, 0, 0], ["Tc", "4e", 0, 0, 0.1378], ["O", "4c", 0, 0.5, 0], ["O", "4e", 0, 0, 0.0683], ["O", "4e", 0, 0, 0.2059], ["O", "8g", 0, 0.5, 0.1378]], "relaxed_in": "r²SCAN", "starting_structure": "a calculated one from the Alexandria database"}, "ground_state": {"method": "r²SCAN", "program": "our DFT code", "energy_above_hull_meV_per_atom": 0, "magnetic_order": "antiferromagnetic"}, "notes_on_the_results": {"notes": ["The highest energy at which Ba 5p holds most of the states is −11.56 eV, and the next band begins 4.20 eV above that.", "The remaining notes are on the crystal's structure and ground state.", "Without a U, the gap in r²SCAN of a compound with moments on an open d shell can be several times too narrow."]}, "run_times": {"this_property": ["Our DFT code, r²SCAN single point with density of states, 2 runs (34 atoms, 5×5×5 k-mesh, 10×10×10 k-mesh for the density of states, spin-polarised): 12 to 13 min each on 16 vCPUs (Intel Xeon).", "Of these, the runs added for the analysis of the shells (methods run: r²SCAN) used 3.1 vCPU-hours.", "Of these, the runs added for the analysis of the band edges (methods run: r²SCAN) used 3.6 vCPU-hours.", "A calculation may also rest on runs that weren't added for it."]}}